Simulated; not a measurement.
{"formula": "LaAg2InF8", "space_group": "P2/m", "property": "surface energy and band edges", "of": {"face": "(1 0 1)", "termination": "F, with F at 1.34 Å and 2 F at 1.75 Å beneath it as cut"}, "method": {"name": "r²SCAN on a slab", "program": "dft"}, "notes": ["The cut isn't flat, but goes round some atoms.", "The cut breaks 14.6 Ag–F (2.59 to 2.60 Å), 3.6 In–F (2.18 Å) and 3.6 La–F (2.42 Å) bonds per nm², for the two new faces together.", "The slab is bare and stoichiometric. A learned potential (PET-OMat) chose its cut and starting positions, from which r²SCAN relaxed it, with its middle held.", "The remaining notes are on the crystal's structure and ground state.", "r²SCAN puts Cu's and Ag's filled d levels too high, so such a compound's gap is typically 1 to 2 eV too narrow, and can close."], "caution": "Some of these results are doubtful; see the notes after them.", "structure": {"cell": {"a": 3.922, "b": 7.697, "c": 5.825, "beta": 91.8}, "sites": [["Ag", "2i", 0, 0.2724, 0], ["La", "1g", 0.5, 0, 0.5], ["In", "1h", 0.5, 0.5, 0.5], ["F", "2m", 0.0046, 0, 0.7367], ["F", "2n", 0.0265, 0.5, 0.2951], ["F", "4o", 0.4772, 0.2721, 0.7172]], "relaxed_in": "r²SCAN", "starting_structure": "a calculated one from the Alexandria database", "slab": {"atoms": 72, "thickness_A": 19.2, "surface_cell": {"a": 7.12, "b": 7.7, "gamma": 90.0}}}, "values": {"surface_energy_J_per_m2": null, "ionisation_energy_eV": null, "electron_affinity_eV": null}, "ground_state": {"method": "r²SCAN", "program": "dft", "energy_above_hull_meV_per_atom": 71, "magnetic_order": "none"}, "notes_on_the_results": {"notes": ["More than 3.5 Å below the face, neighbouring atoms move 0.6 Å against each other as the slab relaxes, so it may no longer be a piece of this crystal. So its figures are unreliable, and none is given as a value."], "on_the_method": {"known_error": "None applies, since it gives no value."}}, "run_times": {"this_property": ["The learned potential PET-OMat, first guess at the structure, which DFT may not use (12 atoms): 6 s on 4 vCPUs (AMD EPYC).", "The learned potential PET-OMat, screening and relaxations of candidate slabs, 3 runs (at most 128 atoms): from 62 s (1 face) to 8.7 min (14 faces) on 16 vCPUs, summing to 12 min.", "r²SCAN relaxation in a fixed cell, 7 runs (cell with vacuum): from 32 s (48 atoms, 9 k-points, 10 steps) to 81 s (72 atoms, 9 k-points, 10 steps) on 16 vCPUs, summing to 5.6 min.", "r²SCAN single point, 8 runs (cell with vacuum): from 16 s (48 atoms, 9 k-points) to 41 s (72 atoms, 9 k-points) on 16 vCPUs (Intel Xeon), summing to 4.1 min.", "r²SCAN single point, 5 runs: from 12 s (12 atoms, 72 k-points) to 44 s (48 atoms, 4 k-points, cell with vacuum) on 4 vCPUs (Intel Xeon), summing to 2.3 min.", "r²SCAN single point with band energies, 3 runs (72 atoms, 9 k-points, bands at 16 k-points, cell with vacuum): 58 to 92 s each on 16 vCPUs (Intel Xeon), summing to 3.7 min.", "r²SCAN single point with band energies, 2 runs (12 atoms, bands at 1 k-point): 17 s (54 k-points) and 20 s (72 k-points) on 4 vCPUs (Intel Xeon).", "HSE06 single point with band energies (12 atoms, 72 k-points, bands at 2 k-points): 20 s on 16 vCPUs (Intel Xeon).", "HSE06 single point, 2 runs (48 atoms, 4 k-points, cell with vacuum): 91 s to 2.1 min each on 16 vCPUs (Intel Xeon).", "Together these used 8.1 vCPU-hours.", "These runs were for 4 cuts of its faces together."]}}